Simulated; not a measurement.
{"formula": "In12Ga4Ir2O15", "space_group": "Pnn2", "property": "point defect", "of": {"defect": "Ga vacancy", "site": ["Ga", "4c", 0.224, 0.751, 0.4931]}, "method": {"name": "HSE06 supercell at one k-point, with the atoms held where r²SCAN left them after a search in PBEsol, and corrected for its size", "program": "VASP 6.6.1, with our DFT code for the band gap and the permittivities, and pydefect 0.10.1 for the correction", "known_error": "This sort of defect wasn't checked systematically, but donors' levels deeper than 0.1 eV were 0.3 eV from measured ones on average, and anion vacancies' 0.5 eV; it binds localised holes less deeply than our study in r²SCAN, by up to 2 eV in the widest gaps."}, "notes": ["Charges from +1 to −3 were calculated, in a supercell of 132 atoms whose images lie 10.1 Å apart. There, at one mean-value k-point, away from Γ, VASP relaxed 35 defect structures with PBEsol, and then, with r²SCAN, the best at each charge that the defect held. A relaxation stops, often at its first step in the second functional, once it is predicted to gain under 4 meV more in the first or 8 meV in the second, and that gain is counted. One that runs out of steps may have up to 50 meV left. The size correction (after Kumagai and Oba) uses a static permittivity taken as 22 to 46 by axis. In our DFT code's perturbation theory with r²SCAN a polar vibration is imaginary, at 144i cm⁻¹, so the crystal has no static permittivity of its own, and that vibration is taken as real and very soft. Of two sites it is on the one that is lowest at a charge of −3, by 0.87 eV in PBEsol. Its other charges were started only there, and on another site its levels may differ.", "VASP then ran HSE06 on three of the defect's structures and on the perfect cell, with the atoms held. Those are the states that were stable in r²SCAN or might become so, and the hybrid hasn't tested any other charge. The valence-band top is the perfect cell's highest level, moved by r²SCAN's step from its k-point to the true top, and the gap of 2.4 eV is HSE06's by our DFT code. These values leave out spin–orbit coupling, which hardly changes the ground state's gap.", "At a charge of −1 or above, the vacancy's holes can bond the anions around it in many ways. So further starting structures brought those anions together, or moved one towards the empty site. The most promising new structures, if any, were also relaxed in r²SCAN, and count where it finds them clearly lower. A still lower one isn't ruled out.", "Only the nearest neighbours are listed, so longer bonds may be left out.", "The remaining notes are on the crystal's structure and ground state.", "The gap of an oxide of Zn, Cd, In or tetravalent Sn in r²SCAN is often half the real one."], "caution": "Some of these results are doubtful; see the notes after them.", "structure": {"cell": {"a": 6.834, "b": 19.623, "c": 7.488}, "sites": [["In", "2a", 0, 0, 0], ["In", "2b", 0, 0.5, 0.4584], ["In", "4c", 0.0248, 0.1341, 0.2451], ["In", "4c", 0.0246, 0.3783, 0.7654], ["In", "4c", 0.0363, 0.1264, 0.7491], ["In", "4c", 0.0424, 0.3684, 0.2227], ["In", "4c", 0.2329, 0.7569, 0.9957], ["Ga", "4c", 0.224, 0.751, 0.4931], ["Ga", "4c", 0.2434, 0.5142, 1.0191], ["Ir", "4c", 0.2315, 0.8922, 0.9971], ["O", "2a", 0, 0, 0.5779], ["O", "4c", 0.0042, 0.8108, 0.5001], ["O", "4c", 0.0421, 0.3011, 0.9892], ["O", "4c", 0.1126, 0.4349, 0.9991], ["O", "4c", 0.2037, 0.5647, 0.2314], ["O", "4c", 0.2222, 0.7046, 0.2784], ["O", "4c", 0.2295, 0.7049, 0.7072], ["O", "4c", 0.2451, 0.5716, 0.8237]], "relaxed_in": "r²SCAN", "starting_structure": "a calculated one from the Materials Project"}, "values": {"host_band_gap_eV": 2.39, "stable_charges": [0, -1, -3], "further_charges_may_be_stable": true, "transition_levels": [{"charges": "0/-1", "above_valence_band_eV": null, "below_conduction_band_eV": null}, {"charges": "-1/-3", "above_valence_band_eV": 0.5, "below_conduction_band_eV": 1.89}]}, "ground_state": {"method": "r²SCAN", "program": "our DFT code", "energy_above_hull_meV_per_atom": 0, "magnetic_order": "none"}, "notes_on_the_results": {"notes": ["By its imaginary polar vibration the perfect crystal would distort at 0 K, and these numbers are for the undistorted form.", "As the Fermi level rises through the gap, the defect's charge goes from 0 to −1, then −3. (0/−1) isn't settled: at a charge of 0, its hole might trap itself in so polar a crystal, and no distortion that would trap it was calculated. (−1/−3) lies 0.50 eV above the valence-band top and 1.89 eV below the conduction-band bottom. It takes more than one electron at once, but there the charge −2 lies 0.02 eV higher, so near that a negative U isn't shown. It isn't known whether the defect can turn positive.", "Counting from the valence-band top, the study from r²SCAN's energies, in the same gap, has (0/−1) not settled; (−1/−2) at 0.40 eV; (−2/−3) at 0.60 eV. That study's energy at a charge of −2 isn't plain r²SCAN's, whose self-interaction tends to spread a carrier. The trapped hole's energy is taken from its orbital, as calculated in the same structure without that carrier.", "At a charge of −3, its 4 nearest O (at first 1.84 to 1.91 Å away) move about 0.35 Å outwards. At a charge of −1, one O atom nearby moves 2.1 Å, and then has 3 In at 2.15 to 2.49 Å and 1 Ir at 2.32 Å.", "With self-interaction taken out, the study in r²SCAN traps a hole 0.60 eV from the valence-band top, at a charge of −2. Methods can differ by half an eV or more on such a carrier, even on one structure."]}, "run_times": {"this_property": ["Our DFT code, r²SCAN single point (66 atoms, 12 k-points): 16 s on 16 vCPUs (AMD EPYC).", "Our DFT code, HSE06 single point with band energies (66 atoms, 9 k-points, bands at 2 k-points): 9.2 min on 32 vCPUs (AMD EPYC).", "Our DFT code, r²SCAN single point with band energies (66 atoms, 18 k-points, bands at 4 k-points): 41 s on 16 vCPUs (Intel Xeon).", "Our DFT code, r²SCAN DFPT Γ-point phonons, permittivity and Born charges with their ground state (66 atoms, 18 k-points, further k-points of its own for the field's response): 26 min on 16 vCPUs (AMD EPYC).", "pydefect, finite-size charge corrections, 45 runs: 2 to 15 s each on 4 vCPUs, summing to 2.6 min.", "Its runs, timed or not, include those on the perfect crystal, and the semilocal search for the defect's structures."]}}